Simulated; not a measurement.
{"formula": "CaPtAuAl5", "space_group": "Imm2", "property": "relaxed structure and formation energy", "method": {"name": "r²SCAN", "program": "our DFT code", "known_error": "On alloys and other crystals with few anions or none in our tests, it missed measured formation enthalpies by 0.05 eV per atom and volumes by 1.5% on average. Its competing phases and elements may have used any of our builds. Put on one zero, their energies agreed within 0.13 meV per atom in nine of ten, but about one magnetic run in fifty ended in another state."}, "notes": ["The values with spin–orbit coupling rest on a further run, with no atom moved. All the others leave it out. In our tests on six compounds, our DFT code and VASP differed by 0.01 eV per atom on average in the coupling's effect on the formation energy.", "The hull is built from a list of measured and predicted phases of these elements, in the same method. Most of those were relaxed by a learned potential and then loosely by DFT, which in a few left the potential's cell as it was.", "In our tests the cohesive energies of 22 transition metals missed by 0.4 eV per atom on average, and a compound carries its elements' errors in proportion.", "The states at the Fermi level are averaged over about 0.1 eV.", "A label such as Al1 counts that element's sites, in the structure's order.", "The formation energy is relative to fcc Ca, fcc Pt, fcc Au and fcc Al.", "Our list of phases has no other structure of this formula, so none was compared."], "values": {"formation_energy_eV_per_atom": -0.687, "energy_above_hull_meV_per_atom": 47, "cohesive_energy_eV_per_atom": 4.33, "band_gap_eV": 0.0, "states_at_fermi_level_per_eV_per_atom": 0.24, "unenhanced_sommerfeld_coefficient_mJ_per_K2_per_mol_of_atoms": 0.57, "density_g_per_cm3": 6.35, "volume_Å3_per_atom": 18.54, "magnetic_order": "none", "formation_energy_with_spin_orbit_eV_per_atom": -0.697, "band_gap_with_spin_orbit_eV": 0.0, "states_at_fermi_level_with_spin_orbit_per_eV_per_atom": 0.24, "dimensions_of_bonding": 3, "is_polar": true, "nearest_neighbours_Å": {"Pt–Al": 2.41, "Au–Al": 2.48, "Ca–Au": 3.17}, "neighbours": {"Ca": "2 Au at 3.17 Å, 2 Pt at 3.20 Å and 14 Al at 3.38 to 3.75 Å", "Pt": "7 Al (1 at 2.41, 2 at 2.52 and 4 at 2.60 Å) and 2 Ca at 3.20 Å", "Au": "7 Al (1 at 2.48, 2 at 2.54 and 4 at 2.69 Å) and 2 Ca at 3.17 Å", "Al1": "1 Pt at 2.41 Å, 1 Au at 2.48 Å (Pt–Al–Au 180°), 8 Al (4 at 2.87 and 4 at 2.88 Å) and 2 Ca at 3.74 Å", "Al2": "1 Pt at 2.52 Å, 2 Au at 2.69 Å, 6 Al at 2.88 to 2.96 Å and 2 Ca at 3.38 Å", "Al3": "1 Au at 2.54 Å, 2 Pt at 2.60 Å, 6 Al at 2.73 to 2.96 Å and 2 Ca at 3.47 Å"}, "lowest_mixture_of_other_formulas": [{"formula": "Ca2Pt3Al9", "space_group": "Cmcm", "share_of_atoms": 0.583, "formation_energy_eV_per_atom": -0.869}, {"formula": "AuAl2", "space_group": "Fm-3m", "share_of_atoms": 0.181, "formation_energy_eV_per_atom": -0.483, "structure_is_from": "the Materials Project"}, {"formula": "Ca4Au9Al13", "space_group": "P-6m2", "share_of_atoms": 0.12, "formation_energy_eV_per_atom": -0.639, "structure_is_by_analogy": true}, {"formula": "CaAuAl3", "space_group": "I4mm", "share_of_atoms": 0.116, "formation_energy_eV_per_atom": -0.54, "structure_is_from": "the Materials Project"}], "energy_above_that_mixture_meV_per_atom": 47}, "structure": {"cell": {"a": 4.045, "b": 7.48, "c": 9.806}, "sites": [["Ca", "2a", 0, 0, 0], ["Pt", "2b", 0, 0.5, 0.2475], ["Au", "2b", 0, 0.5, 0.7486], ["Al", "2b", 0, 0.5, 1.0016], ["Al", "4d", 0, 0.1934, 0.3533], ["Al", "4d", 0, 0.1828, 0.655]], "relaxed_in": "r²SCAN", "before_relaxation": {"source": "a guess, made by putting other elements into a known structure and scaling its cell", "space_group": "Imm2", "cell": {"a": 4.119, "b": 7.206, "c": 10.11}, "sites": [["Ca", "2a", 0, 0, 0], ["Pt", "2b", 0, 0.5, 0.2267], ["Au", "2b", 0, 0.5, 0.7605], ["Al", "2b", 0, 0.5, 0.9908], ["Al", "4d", 0, 0.1869, 0.3402], ["Al", "4d", 0, 0.1887, 0.6566]]}}, "notes_on_the_results": {"notes": ["DFT reaches this structure both by itself and after a learned potential has taken the relaxation's first steps. No distortion of lower symmetry was looked for, except any that an order of spins or orbitals brings, so the crystal may be unstable against one.", "No moments survive from a start with parallel spins."]}, "run_times": {"relaxation_and_ground_state": ["The learned potential PET-MAD, first guess at the structure, which DFT may not use (8 atoms): 10 s on 4 vCPUs (AMD EPYC).", "Our DFT code, r²SCAN single point, 5 runs (8 atoms): from 9 s (72 k-points, spin-polarised) to 21 s (576 k-points) on 4 vCPUs (AMD EPYC), summing to 67 s.", "Our DFT code, r²SCAN relaxation (8 atoms, 288 k-points, 5 steps): 11 s on 16 vCPUs (AMD EPYC).", "Our DFT code, r²SCAN relaxation (8 atoms, 128 k-points, 5 steps): 18 s on 4 vCPUs (AMD EPYC).", "Our DFT code, r²SCAN single point with band energies (8 atoms, 288 k-points, bands at 244 k-points): 12 s on 16 vCPUs (AMD EPYC).", "Our DFT code, r²SCAN single point with density of states (8 atoms, 135 k-points, 1,080-point k-mesh for the density of states): 22 s on 4 vCPUs (AMD EPYC).", "Our DFT code, r²SCAN+SOC single point with density of states (8 atoms, 135 k-points, 1,080-point k-mesh for the density of states): 23 s on 16 vCPUs (AMD EPYC).", "Together these used 20 vCPU-minutes."]}}